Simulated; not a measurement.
{"formula": "InSnBr2Cl", "space_group": "Imm2", "property": "refractive index and optical absorption", "method": {"name": "r²SCAN+rVV10 by independent particles, moved to HSE06's gap, without excitons, local fields, phonons or spin–orbit coupling", "program": "dft", "known_error": "In our tests on 54 crystals with direct gaps over 1.2 eV, it missed the refractive index measured below the gap by 3% on average, while Abbe numbers were about a quarter too high, and absorption near the edge was often only half the measured."}, "notes": ["The onsets share the error of HSE06's gap. In our tests on 31 oxides and halides of Zn, Cd, Ga, In, Ge, Sn or Sb, HSE06's gap was nearly always narrower than the measured one, by 0.55 eV on average.", "If this is a halide perovskite, its gap with the coupling is far too narrow: in our tests by 0.5 eV with germanium, and in static cubic cells by 1.1 to 2.1 with tin and 1.5 with lead.", "Coordinates of k are in the reciprocal axes of the conventional cell."], "caution": "Some of these results are doubtful; see the notes after them.", "structure": {"cell": {"a": 4.346, "b": 9.436, "c": 7.104}, "sites": [["In", "2a", 0, 0, 0], ["Sn", "2a", 0, 0, 0.4136], ["Br", "4d", 0, 0.2923, 0.8294], ["Cl", "2b", 0, 0.5, 0.2903]], "relaxed_in": "r²SCAN+rVV10", "starting_structure": "a calculated one, made by putting other elements into a structure from the Materials Project or the Crystallography Open Database and relaxing it with the learned potential PET-OMat"}, "values": {"refractive_index_at_long_wavelengths": 2.65, "electronic_permittivity": 7.0, "refractive_index_at_589_nm": 2.77, "refractive_index_at_589_nm_by_polarisation": {"along a": 2.75, "along b": 2.69, "along c": 2.88}, "birefringence_at_long_wavelengths": 0.391, "birefringence_at_589_nm": 0.186, "abbe_number": null, "onset_of_direct_absorption_at_1_per_μm_eV": 1.09, "onset_above_band_gap_eV": 0.01, "onset_of_direct_absorption_at_10_per_μm_eV": 2.75, "direct_absorption_at_589_nm_per_μm": 5.3, "efficiency_of_an_ideal_solar_cell_0.5_μm_thick_by_direct_absorption_percent": 31.9}, "ground_state": {"method": "r²SCAN+rVV10", "program": "dft", "energy_above_hull_meV_per_atom": 47, "magnetic_order": "none"}, "notes_on_the_results": {"notes": ["Every transition is moved up by 0.24 eV, which makes the least direct gap 1.09 eV, as in HSE06. That is also its band gap.", "The transition across r²SCAN+rVV10's least direct gap, at the zone-boundary point k = (0, 1, 0), is allowed: its Kane energy 2|p|²/m is 2.86 eV, as a mean over polarisations (0.00 along a, 0.00 along b and 8.6 along c).", "Some polarisation reaches 1 per μm at 1.09 eV, and at 1.75 eV all of them do, a spread of 0.66 eV. By axis, it is first reached at 1.59 eV along a, 1.75 eV along b and 1.09 eV along c.", "Up to 8 eV, the mean ε₂, smoothed by 0.1 eV, has peaks of 7.4 at 3.4 eV and 13 at 5.3 eV.", "Light of 589 nm lies above the direct gap, so the index there is the real part of a complex one, which we haven't tested and which can change fast with the wavelength. The mean index rises by 0.1892 from 656 to 486 nm, for an Abbe number of 9.3, which doesn't count, since the crystal absorbs at or near those wavelengths.", "Sunlight (AM1.5G) offers 44.5 mA/cm² above the band gap of 1.09 eV, of which a film 500 nm thick on a mirror, with no reflection at its front, absorbs 43.6. With only the radiative loss of a perfect absorber with that gap, a film's efficiency would be 31.9%.", "The remaining notes are on the crystal's structure and ground state.", "The crystal's relaxation began in space group P1 with 5 atoms in the primitive cell, and ended within 0.03 Å of the higher symmetry of space group Imm2.", "At its size, the gap in r²SCAN+rVV10 is typically 20 to 40% too narrow, by our tests, and can be under half the real one."]}, "run_times": {"this_property": ["HSE06 single point with band energies (5 atoms, 120 k-points, bands at 1 k-point): 8 s on 16 vCPUs (AMD EPYC).", "r²SCAN+rVV10 single point with independent-particle optics (5 atoms, 240 k-points, 120-point k-mesh for the optics, 51 bands, k·p interpolation between the k-points): 25 s on 4 vCPUs (AMD EPYC).", "r²SCAN+rVV10 single point with independent-particle optics (5 atoms, 240 k-points, 1 k-point for the optics, 9 empty bands): 27 s on 4 vCPUs (AMD EPYC).", "Together these used 5.6 vCPU-minutes."]}}